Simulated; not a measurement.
{"formula": "Be2SnSiAs4", "space_group": "I-4", "property": "elastic stiffness", "method": {"name": "r²SCAN, from the stresses under strains of about 1% with the atoms relaxed, at 0 K", "program": "dft", "known_error": "In our tests of r²SCAN on semiconductors and insulators without moments, the bulk modulus was typically 6% from the measured one (167 crystals), and the shear modulus 4%, mostly too high (57)."}, "notes": ["The constants are the independent ones, in Voigt's notation, with x along a and y in the plane of a and b.", "The first three moduli are a polycrystal's, as Hill's means of Reuss's and Voigt's bounds, and they give the sound speeds and the Debye temperature. The hydrostatic bulk modulus is a single crystal's, in the limit of zero pressure. The minimum conductivity is Cahill's estimate of what vibrations alone would carry in the same solid fully disordered, at high temperature, and isn't the crystal's.", "An elastically stable crystal can still have unstable vibrations.", "The values leave out spin–orbit coupling.", "The remaining notes are on the crystal's structure and ground state.", "With spin–orbit coupling a gap in r²SCAN is usually too narrow, so it needn't be nearer the real one than the gap without."], "structure": {"cell": {"a": 5.475, "c": 10.974}, "sites": [["Be", "2a", 0, 0, 0], ["Be", "2c", 0, 0.5, 0.25], ["Sn", "2b", 0, 0, 0.5], ["Si", "2d", 0, 0.5, 0.75], ["As", "8g", 0.2164, 0.23, 0.1322]], "relaxed_in": "r²SCAN", "starting_structure": "a calculated one from the Open Quantum Materials Database"}, "values": {"bulk_modulus_GPa": 74.9, "shear_modulus_GPa": 53.4, "young_modulus_GPa": 129, "poisson_ratio": 0.21, "elastically_stable": true, "elastic_constants_GPa": {"C11": 128, "C12": 49.4, "C13": 48.1, "C33": 127, "C44": 64.7, "C66": 66.3, "C16": 0.5}, "density_g_per_cm3": 4.69, "hydrostatic_bulk_modulus_GPa": 74.9, "bulk_modulus_bounds_GPa": [74.9, 74.9], "shear_modulus_bounds_GPa": [51.8, 55.0], "universal_anisotropy_index": 0.3, "bulk_over_shear_modulus": 1.4, "young_moduli_along_x_y_z_GPa": [101, 101, 101], "linear_compressibilities_along_x_y_z_per_TPa": [4.41, 4.41, 4.53], "longitudinal_sound_speed_km_per_s": 5.58, "transverse_sound_speed_km_per_s": 3.37, "mean_sound_speed_km_per_s": 3.73, "debye_temperature_K": 405, "minimum_lattice_thermal_conductivity_W_per_m_K": 0.91}, "ground_state": {"method": "r²SCAN", "program": "dft", "energy_above_hull_meV_per_atom": 14, "magnetic_order": "none"}, "notes_on_the_results": {"notes": ["The remaining notes are on the crystal's structure and ground state.", "At its size, the gap in r²SCAN is typically 20 to 40% too narrow, by our tests, and can be under half the real one."]}, "run_times": {"this_property": ["r²SCAN relaxation in a fixed cell for the elastic constants, 4 runs (8 atoms, 128 k-points): from 14 s (4 steps) to 19 s (5 steps) on 16 vCPUs, summing to 63 s.", "r²SCAN relaxation in a fixed cell for the elastic constants (8 atoms, 128 k-points, 2 steps): 11 s on 4 vCPUs (AMD EPYC).", "Together these used 18 vCPU-minutes."]}}